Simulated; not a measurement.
{"formula": "Cr2Ni6Pt", "space_group": "C2/m", "property": "magnetic ground state among collinear orders", "method": {"name": "r²SCAN", "program": "dft", "known_error": "On metals of V to Ni other than oxides and halides in our tests, it told rightly whether a magnet has a net moment or is an antiferromagnet in 82 of 96, made strong magnets' net moments 14% too large on average, and gave moments to 13 of 22 that have no magnetic order. Its competing phases and elements may have used any of our builds. Put on one zero, their energies agreed within 0.13 meV per atom in nine of ten, but about one magnetic run in fifty ended in another state."}, "notes": ["The moments are spins alone, and a site's is that within a sphere whose radius is about 0.4 of its atom's shortest bond.", "A label such as Ni1 counts that element's sites, in the structure's order.", "The values with spin–orbit coupling rest on a further run, with no atom moved and the spins started along c. All the others leave it out.", "r²SCAN puts the magnetic metals Cr, Fe and Co too low in energy beside many of their compounds, so one that has been made can seem unstable, most of all where that element is among its competing phases.", "Plain r²SCAN's moments in the antiferromagnetic metals that we tested were about right where the measured ones are large, but 1 to 2 μB too high where those are about 2 μB or less. Plain r²SCAN also gives moments, small or large, to many metals that have no magnetic order."], "caution": "Some of these results are doubtful; see the notes after them.", "structure": {"cell": {"a": 8.051, "b": 3.582, "c": 7.6, "beta": 108.75}, "sites": [["Cr", "4i", 0.324, 0, 0.7667], ["Ni", "4i", 0.0026, 0, 0.3409], ["Ni", "4i", 0.3369, 0, 0.4498], ["Ni", "4i", 0.3346, 0, 0.1196], ["Pt", "2a", 0, 0, 0]], "relaxed_in": "r²SCAN", "starting_structure": "a calculated one from the Alexandria database"}, "values": {"magnetic_order": "antiferromagnetic", "kind_of_order_is_decided_in_this_method": true, "net_moment_μB_per_formula_unit": 0.0, "site_moments_μB": {"Cr": [2.53, -2.53], "Ni1": [0.24, -0.24], "Ni2": [0.05, -0.05], "Ni3": [0.18, -0.18], "Pt": [0.06, -0.06]}, "with_spin_orbit": {"sizes_of_spin_moments_μB": {"Cr": 2.52, "Ni": {"from": 0.04, "to": 0.22}}}, "without_it_on_the_same_k_points": {"sizes_of_spin_moments_μB": {"Cr": 2.52, "Ni": {"from": 0.05, "to": 0.23}}}, "list_of_orders": [{"order": "the ground state's order (spins opposed in none of the Cr–Cr pairs at 3.60 Å, none at 3.76 Å, all at 4.25 Å, all at 4.40 Å and none at 5.49 Å)", "energy_meV_per_magnetic_atom": -106}, {"order": "spins opposed in all of the Cr–Cr pairs at 3.60 Å, all at 3.76 Å, half at 4.25 Å, half at 4.40 Å and none at 5.49 Å", "energy_meV_per_magnetic_atom": -78}, {"order": "spins opposed in none of the Cr–Cr pairs at 3.60 Å, all at 3.76 Å, all at 4.25 Å, all at 4.40 Å and none at 5.49 Å", "energy_meV_per_magnetic_atom": -75}, {"order": "spins opposed in none of the Cr–Cr pairs at 3.60 Å, none at 3.76 Å, none at 4.25 Å, all at 4.40 Å and all at 5.49 Å", "energy_meV_per_magnetic_atom": -73}, {"order": "parallel spins on Cr with Ni1, Ni2 and Ni3 opposed", "energy_meV_per_magnetic_atom": 0}]}, "ground_state": {"method": "r²SCAN", "program": "dft", "energy_above_hull_meV_per_atom": 79}, "notes_on_the_results": {"notes": ["By their coarse meshes of k-points, the list's energies can be several meV off.", "Spins are parallel out to 3.76 Å, and opposed in all of the Cr–Cr pairs at 4.24 Å and in all at 4.41 Å. The spins form alternating (010) layers, 1.8 Å apart.", "This is the lowest state found from 14 collinear starts. The list's distances and energies, per Cr, are from rougher runs with fewer k-points, on the structure relaxed from parallel spins. With the two compared states relaxed and with the full k-points, this state lies 110 meV per Cr below the state whose large Cr spins are parallel. The list leaves out further states, from −69 up."]}}